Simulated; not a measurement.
{"formula": "KNp2Br6", "space_group": "C2/m", "property": "effective masses", "method": {"name": "r²SCAN+rVV10 without spin–orbit coupling or phonons, as the bare bands' conductivity masses, averaged over each edge's carriers at 300 K", "program": "The DFT code and BoltzTraP2 26.3.1"}, "notes": ["A carrier's mass is the harmonic mean over directions.", "The distance to the next band is the least at one k-point, among the states within 0.1 eV of the edge.", "A density-of-states mass is that of one band with both spins which would hold as many carriers.", "The moments are held in their order, which a real crystal may have lost at 300 K. Another order, even of nearly the same energy, can halve or double a heavy mass.", "Values are capped at 50 mₑ. A heavier mass is only rough, and the interpolation's noise can make it far too light.", "In reality an actinide's 5f bands are much changed by spin–orbit coupling and by correlation, which are left out, so the figures for any edge that is made of them are only a rough guide.", "Coordinates of k are in the reciprocal axes of the conventional cell.", "The remaining notes are on the crystal's structure and ground state.", "A partly filled 5f shell has several states in r²SCAN, and a calculation can end in one that is up to 0.1 eV per atom above the lowest, with another gap and another ranking of the magnetic orders. An order of the 5f electrons can distort a crystal far more here than it really does: in our tests it strained a cubic one by 3.5%.", "The ground state's moments on neptunium are the spins alone, without the orbital moments that spin–orbit coupling brings. The real moments on neptunium, and their order, may be quite different, or they may vanish.", "r²SCAN puts the filled 5f levels of neptunium too high and the empty ones too low, so the real gap may be much wider than r²SCAN's, as it was by 1.5 to 2 eV in our tests of three dioxides. Spin–orbit coupling, which is left out, splits the 5f bands of neptunium, and may change the band gap markedly.", "r²SCAN+rVV10 can choose the wrong magnetic order, or give one to a crystal that really has none."], "caution": "Some of these results are doubtful; see the notes after them.", "values": {"electron_mass_mₑ": 19, "electron_masses_by_direction_mₑ": {"along a": 7.0, "along b": "over 50", "along c": "over 50"}, "electron_density_of_states_mass_mₑ": 11, "effective_density_of_conduction_states_at_300_K_per_cm3": 9e+20, "conduction_bottom_at": "near k = (0.44, 0, −0.1)", "distance_to_the_next_conduction_band_of_its_spin_eV": 0.15, "distance_to_the_conduction_bottom_of_the_other_spin_eV": 0.89, "hole_mass_mₑ": 4.5, "hole_masses_by_direction_mₑ": {"along b": 3.0, "at 2° from [10−1]": 3.9, "at 3° from [101]": 15}, "hole_density_of_states_mass_mₑ": 2.9, "effective_density_of_valence_states_at_300_K_per_cm3": 1.2e+20, "valence_top_at": "zone-boundary point k = (0, 0, 0.5)", "distance_to_the_next_valence_band_of_its_spin_eV": 0.91, "distance_to_the_valence_top_of_the_other_spin_eV": "over 3"}, "structure": {"cell": {"a": 7.672, "b": 12.391, "c": 7.028, "beta": 92.23}, "sites": [["K", "2a", 0, 0, 0], ["Np", "4h", 0, 0.3459, 0.5], ["Br", "4i", 0.345, 0, 0.7564], ["Br", "8j", 0.1825, 0.1848, 0.2603]], "relaxed_in": "r²SCAN+rVV10", "starting_structure": "a calculated one from the Alexandria database"}, "ground_state": {"method": "r²SCAN+rVV10", "program": "dft", "energy_above_hull_meV_per_atom": 102, "magnetic_order": "ferromagnetic", "kind_of_order_is_decided_in_this_method": false}, "notes_on_the_results": {"notes": ["Electrons, whose edge lies at a point near k = (0.44, 0, −0.1): 7.02 mₑ along a, 90 along b and 280 along c, with a harmonic mean of 19.1. Their density-of-states mass, that of one band with both spins which would hold as many carriers as all their valleys do, is 10.8 mₑ. At the edge's own wavevector, the next band of its spin lies 0.23 eV higher. Among the states within 0.1 eV of the edge, that vertical distance falls to about 0.15 eV. The other spin's edge lies about 0.89 eV higher.", "Holes, whose edge lies at the zone-boundary point k = (0, 0, 0.5): 2.95 mₑ along b, 3.91 at 2° from [10−1] and 15.3 at 3° from [101], with a harmonic mean of 4.55. Their density-of-states mass, that of one band with both spins which would hold as many carriers as all their valleys do, is 2.91 mₑ. At the edge's own wavevector, the next band of its spin lies 1.03 eV lower. Among the states within 0.1 eV of the edge, that vertical distance falls to about 0.91 eV. The other spin's edge lies about 3.94 eV lower.", "HSE06 puts the conduction bottom at zone-boundary point k = (0.5, 0.5, 0), so the electrons' masses may differ from these.", "The gap of these bands, 0.45 eV, is well under HSE06's, 1.20, so their edges may be other states than the real ones, or have other shapes.", "The remaining notes are on the crystal's structure and ground state.", "The crystal's relaxation began in space group P-31m with 9 atoms in the primitive cell, and didn't keep that symmetry."], "on_the_method": {"known_error": "We have no test on magnets or on bands as narrow as its electrons' and holes', whose masses depend strongly on the functional, and whose real carriers often hop as small polarons."}}, "run_times": {"this_property": ["r²SCAN+rVV10 single point with band energies, 6 runs (9 atoms, 64 k-points, spin-polarised): from 32 s (bands at 55 k-points) to 64 s (bands at 320 k-points) on 16 vCPUs (AMD EPYC), summing to 4.8 min.", "BoltzTraP2, band interpolation and Boltzmann transport (9 atoms, 7 bands, 305 irreducible k-points): 4 s on 4 vCPUs (Intel Xeon).", "Together these used 76 vCPU-minutes."]}}